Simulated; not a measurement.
{"formula": "TiMn3", "space_group": "Cm", "property": "plasma frequency and Fermi velocity", "method": {"name": "r²SCAN", "program": "The DFT code and BoltzTraP2 26.3.1", "known_error": "In our tests on 28 metals, its plasma frequencies missed the measured ones by 13% in the median and were mostly too high, most of all in the magnets Fe and FeSn, at 1.7 and 2.6 times the measured."}, "notes": ["BoltzTraP2 interpolated the bands from 1264 irreducible k-points. The sums over the Fermi surface are at 300 K, without spin–orbit coupling. The plasma frequency is Drude's, unscreened. All electrons are taken to have one mean free path λ, which isn't calculated. Correlations that make electrons heavier are left out.", "These are the figures of the magnetic order that is given, and can change much with that order.", "The remaining notes are on the crystal's structure and ground state.", "r²SCAN can give a metal moments that are too large, or that the real one lacks, and can choose the wrong order.", "r²SCAN's large moments on Mn made several metals' volumes over 5% too large in our tests."], "values": {"plasma_frequency_eV": 0.96, "rms_fermi_velocity_1e5_m_per_s": 0.91, "resistivity_times_mean_free_path_1e-16_ohm_m2": 54.3, "lowest_plasma_frequency_eV": 0.81, "highest_plasma_frequency_eV": 1.14, "resistivity_times_mean_free_path_along_best_axis_1e-16_ohm_m2": 42.3, "resistivity_times_mean_free_path_along_worst_axis_1e-16_ohm_m2": 69.6}, "structure": {"cell": {"a": 8.509, "b": 5.061, "c": 7.875, "beta": 90.4}, "sites": [["Ti", "2a", 0, 0, 0], ["Ti", "2a", 0.0056, 0, 0.6419], ["Ti", "2a", 0.312, 0, 0.1484], ["Mn", "2a", 0.3215, 0, 0.5068], ["Mn", "2a", 0.4822, 0, 0.8191], ["Mn", "2a", 0.6525, 0, 0.073], ["Mn", "2a", 0.6599, 0, 0.5732], ["Mn", "2a", 0.8332, 0, 0.3187], ["Mn", "4b", 0.0738, 0.2416, 0.3255], ["Mn", "4b", 0.2448, 0.2448, 0.8269]], "relaxed_in": "r²SCAN", "starting_structure": "a calculated one, made by putting other elements into a structure from the Materials Project or the Crystallography Open Database and relaxing it with the learned potential PET-OMat"}, "ground_state": {"method": "r²SCAN", "program": "dft", "energy_above_hull_meV_per_atom": 4, "magnetic_order": "antiferromagnetic"}, "notes_on_the_results": {"notes": ["The plasma frequency is 1.14 eV along c, 0.91 along b and 0.81 normal to the bc plane, with a root mean square of 0.96. On their own k-mesh, these sums have 0.61 states per eV and atom at the Fermi level.", "The resistivity times λ is 42.3 × 10⁻¹⁶ Ω m² at 8° from c, 57.9 along b and 69.6 at 8° from the normal to the bc plane, with a harmonic mean of 54.3.", "The remaining notes are on the crystal's structure and ground state.", "The crystal's relaxation began in space group P3m1 with 12 atoms in the primitive cell, and didn't keep that symmetry."]}, "run_times": {"this_property": ["r²SCAN single point with band energies, 15 runs (24 atoms, 280 k-points, spin-polarised): from 96 s (bands at 70 k-points) to 3.8 min (bands at 253 k-points) on 16 vCPUs (AMD EPYC), summing to 44 min.", "BoltzTraP2, band interpolation and Boltzmann transport, 4 runs (24 atoms): from 4 s (26 bands, 70 irreducible k-points) to 9 s (28 bands, 1,264 irreducible k-points) on 4 vCPUs (AMD EPYC), summing to 22 s.", "Together these used 12 vCPU-hours."]}}